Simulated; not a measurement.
{"formula": "Sr4AsPCl2", "space_group": "P2/m", "property": "orbital make-up of the electronic states", "method": {"name": "r²SCAN+rVV10, with Löwdin's projections of the states", "program": "our DFT code", "known_error": "In our tests on 61 crystals, our DFT code and VASP agreed within 0.05 eV on a centre and 1 point on a share nine times in ten, but another choice of orbitals often changes a share by 10 to 60% of itself, and typically moves a centre by 0.1 eV, or by 0.3 for an early metal's d and 0.7 for a metal's p."}, "notes": ["Our DFT code projects the states on free atoms' orbitals, made orthogonal by Löwdin's method, and our own script averages over energy, so counts and shares are approximate.", "A shell's centre is the mean energy of the middle 80% of its filled states, over all its element's atoms, and its marks are the means around their 10% and 90% points. Its count includes its share of the bonds, so a formally empty shell has one too.", "Energies are from the valence-band top, and states are counted down to −17 eV. A shell may have gaps between its marks, so its centre is a mean and needn't be a level. Weight in a distant band can pull a mark far out, and the centre too.", "The shares of the highest filled and the lowest empty state are means over any states that are degenerate with them. Those within 0.3 eV can differ, since a flatter band nearby can outweigh that state.", "The rest of the states lies in shells that aren't named, such as most elements' outer s, or in no orbital, as between the atoms. Most metals' empty p shells aren't projected on, so their neighbours' counts and shares take in part of that weight.", "The empty d shell of Sr is projected on for the shares, and not for the counts.", "The d shell of Sr is wide enough to take in part of the neighbours' states, so its weight in the filled states can be too high.", "The remaining notes are on the crystal's structure and ground state.", "The gap in r²SCAN+rVV10 is typically 20 to 30% too narrow, by our tests."], "values": {"filled_shells": {"As 4s": {"electrons_per_atom": 1.8, "centre_eV": -8.77, "lower_mark_eV": -8.9, "upper_mark_eV": -8.6}, "As 4p": {"electrons_per_atom": 5.0, "centre_eV": -0.66, "lower_mark_eV": -1.3, "upper_mark_eV": -0.2}, "P 3p": {"electrons_per_atom": 5.0, "centre_eV": -0.74, "lower_mark_eV": -1.3, "upper_mark_eV": -0.2}, "Cl 3p": {"electrons_per_atom": 5.8, "centre_eV": -5.08, "lower_mark_eV": -5.4, "upper_mark_eV": -4.9}}, "shares_within_0.3_eV_of_the_valence_band_top_percent": {"As 4p": 41, "P 3p": 29, "Sr 4d": 27, "Cl 3p": 1, "the rest": 2}, "shares_within_0.3_eV_of_the_conduction_band_bottom_percent": {"Sr 4d": 93, "As 4p": 1, "Cl 3p": 1, "P 3p": 1, "the rest": 5}, "shares_of_the_highest_filled_state_percent": {"As 4p": 64, "Sr 4d": 26, "P 3p": 7, "Cl 3p": 2, "the rest": 1}, "shares_of_the_lowest_empty_state_percent": {"Sr 4d": 96, "the rest": 4}}, "structure": {"cell": {"a": 7.465, "b": 4.451, "c": 7.711, "beta": 110.14}, "sites": [["Sr", "2m", 0.223, 0, 0.7377], ["Sr", "2n", 0.2242, 0.5, 0.2448], ["As", "1a", 0, 0, 0], ["P", "1f", 0, 0.5, 0.5], ["Cl", "1e", 0.5, 0.5, 0], ["Cl", "1g", 0.5, 0, 0.5]], "relaxed_in": "r²SCAN+rVV10", "starting_structure": "a calculated one from the Alexandria database"}, "ground_state": {"method": "r²SCAN+rVV10", "program": "our DFT code", "energy_above_hull_meV_per_atom": 19, "magnetic_order": "none"}, "run_times": {"this_property": ["Our DFT code, r²SCAN+rVV10 single point with density of states, 2 runs (8 atoms, 96 k-points, 832-point k-mesh for the density of states): 28 to 37 s each on 16 vCPUs (Intel Xeon).", "Of these, the runs added for the analysis of the shells (methods run: r²SCAN+rVV10) used 7.5 vCPU-minutes.", "Of these, the runs added for the analysis of the band edges (methods run: r²SCAN+rVV10) used 9.9 vCPU-minutes.", "A calculation may also rest on runs that weren't added for it."]}}